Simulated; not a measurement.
{"formula": "MgTiN2", "space_group": "Pnma", "property": "Bader charges", "method": {"name": "r²SCAN, with Bader's analysis of the density", "program": "our DFT code", "known_error": "In our tests on over 100 crystals, our DFT code's and VASP's mean charges of an element differed by 0.01 e in the median, and by about 0.3 e at most, in perchlorates, where our DFT code's match a calculation with all the electrons."}, "notes": ["Sites are numbered by element in the order of the structure's list, and are given only where an element's atoms differ by 0.05 e or more.", "A Bader charge is not an oxidation state: in a salt it's usually smaller, and in an alloy it also counts how the atoms share the space.", "Our own script averages the atoms' charges, and gives any maximum of the density on a bond between two like atoms of a non-metal or metalloid to those atoms."], "structure": {"cell": {"a": 6.073, "b": 4.258, "c": 7.077}, "sites": [["Mg", "4c", 0.0839, 0.25, 0.1198], ["Ti", "4c", 0.0772, 0.25, 0.6282], ["N", "4c", 0.4031, 0.25, 0.64], ["N", "4c", 0.4294, 0.25, 0.1117]], "relaxed_in": "r²SCAN", "starting_structure": "a calculated one from the Materials Project"}, "values": {"mean_charges_e": {"Mg": 1.71, "Ti": 2.05, "N": -1.88}, "charges_of_unlike_sites_e": {"N1": -1.92, "N2": -1.84}, "mean_basin_volumes_Å3": {"Mg": 4.8, "Ti": 8.0, "N": 16.5}}, "ground_state": {"method": "r²SCAN", "program": "our DFT code", "energy_above_hull_meV_per_atom": 36, "magnetic_order": "none"}, "notes_on_the_results": {"notes": ["The remaining notes are on the crystal's structure and ground state.", "The crystal lies 36 meV per atom above another structure of this formula, one from the Materials Project in space group R-3m.", "At its size, the gap in r²SCAN is typically 20 to 40% too narrow, by our tests, and can be under half the real one."]}, "run_times": {"this_property": ["Our DFT code, r²SCAN single point with Bader charges (16 atoms, 210 k-points): 20 s on 4 vCPUs (AMD EPYC)."]}}